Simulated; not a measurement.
{"formula": "Ag5CrCl8", "space_group": "Cmmm", "property": "effective masses", "method": {"name": "r²SCAN+U without spin–orbit coupling or phonons, as the bare bands' conductivity masses, averaged over each edge's carriers at 300 K", "program": "The DFT code and BoltzTraP2 26.3.1"}, "notes": ["A carrier's mass is the harmonic mean over directions.", "The distance to the next band is the least at one k-point, among the states within 0.1 eV of the edge.", "The moments are held in their order, which a real crystal may have lost at 300 K. Another order, even of nearly the same energy, can halve or double a heavy mass.", "Values are capped at 50 mₑ. A heavier mass is only rough, and the interpolation's noise can make it far too light.", "These masses can depend strongly on the U, and with the same U two codes differed by a quarter in one of our tests. Real carriers in such a crystal may hop as small polarons, which are left out.", "The remaining notes are on the crystal's structure and ground state.", "In our tests on five chlorides and bromides, the gap in r²SCAN with a U was up to 1.5 eV too narrow.", "r²SCAN+U can choose the wrong magnetic order, or give one to a crystal that really has none."], "caution": "Some of these results are doubtful; see the notes after them.", "values": {"electron_mass_mₑ": 37, "electron_masses_by_direction_mₑ": {"along a": 14, "along b": "over 50", "along c": "over 50"}, "electron_density_of_states_mass_mₑ": 14, "effective_density_of_conduction_states_at_300_K_per_cm3": 1.3e+21, "distance_to_the_next_conduction_band_of_its_spin_eV": 0.0, "hole_mass_mₑ": 1.1, "hole_masses_by_direction_mₑ": {"along b": 0.69, "along a": 1.4, "along c": 1.7}, "hole_density_of_states_mass_mₑ": 2.3, "effective_density_of_valence_states_at_300_K_per_cm3": 8.9e+19, "distance_to_the_next_valence_band_of_its_spin_eV": 0.0}, "structure": {"cell": {"a": 7.765, "b": 10.767, "c": 7.906}, "sites": [["Ag", "2a", 0, 0, 0], ["Ag", "8m", 0.25, 0.25, 0.2392], ["Cr", "2d", 0, 0, 0.5], ["Cl", "4i", 0, 0.2501, 0], ["Cl", "4j", 0, 0.2212, 0.5], ["Cl", "8o", 0.2177, 0, 0.2892]], "relaxed_in": "r²SCAN+U (U = 1 eV on Cr)", "starting_structure": "a calculated one, made by putting other elements into a structure from the Materials Project or the Crystallography Open Database and relaxing it with the learned potential PET-OMat"}, "ground_state": {"method": "r²SCAN+U", "program": "dft", "energy_above_hull_meV_per_atom": 14, "magnetic_order": "antiferromagnetic", "kind_of_order_is_decided_in_this_method": false}, "notes_on_the_results": {"notes": ["Electrons: 14.3 mₑ along a, 97 along b and 1300 along c, with a harmonic mean of 37.0. Their density-of-states mass, with all bands and valleys, is 14.2 mₑ. At the edge's own wavevector, the next band of its spin lies 0.15 eV higher. Among the states within 0.1 eV of the edge, that vertical distance falls to zero.", "The gap of these bands, 1.36 eV, is well under HSE06's, 2.57, but HSE06 can overstate the gaps of such compounds, so either may be the nearer.", "The magnetic cell is twice as large as the crystal's primitive cell. That folds the bands, so the next band can be the same one, brought from another wavevector.", "A check of the slopes at some points suggests that the interpolation makes the holes about 8% too heavy.", "The remaining notes are on the crystal's structure and ground state.", "The magnetic order is undecided, since the lowest states are too close to rank with confidence.", "The gap depends on the order: in r²SCAN+U and on the same k-points, another state, with a net moment of 3.0 μB per formula unit, has a gap that is 0.06 eV narrower."], "on_the_method": {"known_error": "We have no test on magnets or on bands as narrow as its electrons', whose masses depend strongly on the functional and the U, and whose real carriers often hop as small polarons."}}, "run_times": {"this_property": ["r²SCAN+U single point with band energies, 10 runs (28 atoms, 72 k-points, spin-polarised): from 32 s (bands at 24 k-points) to 3.6 min (bands at 160 k-points) on 16 vCPUs, summing to 25 min.", "BoltzTraP2, band interpolation and Boltzmann transport (28 atoms, 16 bands, 660 irreducible k-points): 15 s on 4 vCPUs (Intel Xeon).", "Together these used 6.6 vCPU-hours."]}}